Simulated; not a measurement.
{"formula": "TlAg2SnBr8", "space_group": "P-1", "property": "refractive index and optical absorption", "method": {"name": "r²SCAN+rVV10 by independent particles, moved to HSE06's gap, without excitons, local fields, phonons or spin–orbit coupling", "program": "dft", "known_error": "We have no test on magnets, and in our tests on 54 other crystals with direct gaps over 1.2 eV, it missed the refractive index measured below the gap by 3% on average."}, "notes": ["The onsets share the error of HSE06's gap. We have no test on such magnets, and in our tests on 44 magnetic insulators of 3d metals HSE06 missed the measured gap by 0.7 eV on average.", "The remaining notes are on the crystal's structure and ground state.", "r²SCAN+rVV10 can choose the wrong magnetic order, or give one to a crystal that really has none."], "caution": "Some of these results are doubtful; see the notes after them.", "structure": {"cell": {"a": 6.736, "b": 6.44, "c": 9.293, "alpha": 116.41, "beta": 91.36, "gamma": 99.04}, "sites": [["Tl", "1a", 0, 0, 0], ["Ag", "2i", 0.4897, 0.2493, 0.7778], ["Sn", "1b", 0, 0, 0.5], ["Br", "2i", 0.0651, 0.6704, 0.2159], ["Br", "2i", 0.1755, 0.8077, 0.648], ["Br", "2i", 0.3527, 0.2437, 0.5044], ["Br", "2i", 0.4951, 0.274, 0.068]], "relaxed_in": "r²SCAN+rVV10", "starting_structure": "a calculated one from the Alexandria database"}, "values": {"refractive_index_at_long_wavelengths": 3.12, "electronic_permittivity": 10.6, "refractive_index_at_589_nm": 1.91, "refractive_index_at_589_nm_by_polarisation": {"nearly perpendicular to the ac plane": 1.06, "at 6° from a": 2.26, "at 6° from c": 2.41}, "birefringence_at_long_wavelengths": 2.156, "birefringence_at_589_nm": 1.341, "abbe_number": null, "onset_of_direct_absorption_at_1_per_μm_eV": 0.64, "onset_above_band_gap_eV": 0.15, "onset_of_direct_absorption_at_10_per_μm_eV": 0.69, "direct_absorption_at_589_nm_per_μm": 5.7, "efficiency_of_an_ideal_solar_cell_0.5_μm_thick_by_direct_absorption_percent": 13.2}, "ground_state": {"method": "r²SCAN+rVV10", "program": "dft", "energy_above_hull_meV_per_atom": 57, "magnetic_order": "antiferromagnetic"}, "notes_on_the_results": {"notes": ["Every transition is moved up by 0.35 eV, which makes the least direct gap 0.64 eV, as in HSE06. The band gap in HSE06 is 0.49 eV, and without phonons nothing is absorbed between the two.", "The transition across r²SCAN+rVV10's least direct gap is weak: its Kane energy 2|p|²/m is 0.05 eV, as a mean over polarisations. No transition at that point up to 3.0 eV higher has a mean Kane energy of 1 eV. But absorption is strong just above that gap, so the transition across the least direct gap doesn't describe the edge.", "The polarisations' onsets lie close together: their spread, from where one reaches 1 per μm to where all do, is 0.05 eV.", "Up to 8 eV, the mean ε₂, smoothed by 0.1 eV, has 5 peaks, of which the lowest in energy and the most prominent are 20 at 0.8 eV, 2.2 at 1.4 eV, 1.6 at 2.8 eV and 6.6 at 6.4 eV.", "Light of 589 nm lies above the direct gap, so the index there is the real part of a complex one, which we haven't tested and which can change fast with the wavelength. The mean index rises by 0.4429 from 656 to 486 nm, for an Abbe number of 2.1, which doesn't count, since the crystal absorbs at or near those wavelengths.", "The mean indices, the absorption, its onsets and the efficiency are from n and k averaged over the three principal polarisations, whose permittivities are the eigenvalues of the complex tensor. The electronic permittivity is the mean of those eigenvalues in the static limit, and so needn't be the mean index squared. At 589 nm the three polarisations have indices of 1.06, 2.27 and 2.40, and coefficients 4πk/λ of 8.2, 1.4 and 7.3 per μm. Where the polarisations differ much, a real film or powder can be far from their mean, depending on its grains' size and orientation.", "Sunlight (AM1.5G) offers 66.8 mA/cm² above the band gap of 0.49 eV, of which a film 500 nm thick on a mirror, with no reflection at its front, absorbs 61.0 by direct transitions. With only the radiative loss of a perfect absorber with that gap, a film's efficiency would be 13.2%. That is as uncertain as the absorption near the edge.", "The shift exceeds the gap that it corrects, so the strength of the absorption near the edge is uncertain. Where that absorption is strong, the index is uncertain too, even at long wavelengths. In a magnet one shift for all transitions is crude, and those within an ion's own shell, which colour many such crystals, are missing. If p, d or f levels of Tl form a band edge, spin–orbit coupling mixes them, which can brighten a weak or forbidden transition, though not one that parity forbids.", "The remaining notes are on the crystal's structure and ground state.", "The crystal's relaxation moved far from the starting structure.", "In r²SCAN+rVV10, a gap as narrow as this crystal's is often half the real one, or less."]}, "run_times": {"this_property": ["HSE06 single point with band energies, 2 runs (24 atoms, 12 k-points, spin-polarised): 61 s (bands at 7 k-points) and 66 s (bands at 11 k-points) on 32 vCPUs (Intel Xeon).", "PBEsol+U single point (24 atoms, 9 k-points, spin-polarised): 17 s on 4 vCPUs (Intel Xeon).", "HSE06 single point (24 atoms, 12 k-points, spin-polarised): 40 s on 32 vCPUs (Intel Xeon).", "r²SCAN+rVV10 single point with independent-particle optics (24 atoms, 160 k-points, 40-point k-mesh for the optics, 246 bands, k·p interpolation between the k-points, spin-polarised): 2.0 min on 16 vCPUs (AMD EPYC).", "r²SCAN+rVV10 single point with independent-particle optics (24 atoms, 160 k-points, 1 k-point for the optics, 31 empty bands, spin-polarised): 3.2 min on 16 vCPUs (Intel Xeon).", "Together these used 2.9 vCPU-hours."]}}